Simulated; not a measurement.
{"subject": "A step of wet etching: the B–F bond of [BF₃–F]⁻, attacked in water by H₃O⁺ (hydrolysis), with 3 further water molecules", "context": "The molecule can be a dissolved product of etching. The etchant is met in acid baths. Clusters and etchants are crossed systematically, so this needn't be a workable etch, and one step's rate isn't a film's etch rate.", "cluster_smiles": "F[B-:1](F)(F)[F:2]", "etchant_smiles": "[OH3+:3]", "numbered_atoms": "1 is the centre, 2 leaves it, and 3 or an atom like it attacks. Protons on N, O, S and halogens are free to move, so the names are of the starting forms.", "total_charge": 0, "method": {"search": "A learned potential (OrbMol-v2), with a correction for the solvent that we fitted to DFT, searched at random for the complexes, intermediates and saddles, with protons passing directly or by way of the other molecules. It kept only paths on which the named etchant breaks the named bond, though a water may bind the centre too, and which leave the cluster's other bonds whole. So an attack by another of the molecules, on another bond or on a capping group may be faster. Most of that search ran on a quicker network that we taught to copy the potential, which then refined the lowest. All structures are closed shells, so no path by way of radicals, or of the solid's own electrons and holes, was searched.", "structures_and_vibrations": "B3LYP-D4 in PySCF, in a C-PCM continuum of water with SMD's radii (but at least 2 Å for metals), then converged the lowest candidates, followed each saddle downhill to both its ends by relaxations in short steps, and gave the vibrations, by differences of its forces. Its basis is def2-SVP on H to F, and def2-TZVP on heavier atoms without the main groups' f functions, with diffuse functions on N, chalcogens and halogens. Every structure, vibration and energy here is from DFT or beyond. ", "energies": "Final energies are single points by PySCF, in the def2-TZVPD basis with density fitting, in SMD's continuum of water at 25 °C, with SMD18's radii for Br and I and at least 2 Å for each metal. Elements past Kr have def2's scalar-relativistic core potentials, and there is no other relativity, no spin–orbit coupling and no counterpoise correction. The second continuum is C-PCM, with 1.2 times the van der Waals radii (1.32 Å for H, and at least 2.4 Å for metals) and no surface tensions. The values in a vacuum are on the same structures. There most ions with two or more negative charges don't bind their last electrons, which only the basis holds in. CCSD(T) is a composite estimate of its basis limit in a vacuum, with ωB97M-V's solvation energy added: Hartree–Fock in quadruple zeta, MP2's correlation extrapolated from triple and quadruple zeta (both by PySCF), and Psi4's DLPNO-CCSD(T) less its local MP2 in triple zeta, with its normal cut-offs, but for a tight one on pairs and looser ones on triples. The bases are jun-cc-pV(n+d)Z for H, B to F and Al to Cl, cc-pwCVnZ for the d block, and aug-cc-pwCVnZ less its highest diffuse shell for the heavier p block, with core potentials from Cu on. The d block's outer cores and the heavier p block's d shells are correlated, and other cores are frozen. On 14 small reactions of ours, the local approximation was 0.014 eV (0.6% of their mean size) from canonical CCSD(T) on average, and at most 0.04 eV (3%), and bound every complex a little too weakly.", "charges_and_bond_orders": "Charges, Wiberg's bond orders (both in intrinsic atomic orbitals) and frontier levels are ωB97M-V's in SMD. Atoms are numbered by their lines in that point's own structure, and angles are in degrees.", "free_energies": "A free energy adds to each method's energy the zero-point and thermal terms of a rigid rotor and harmonic oscillator, with Grimme's free-rotor entropy for soft modes, at 1 mol/L. Each state is the lowest arrangement that was found for it, with no symmetry number or entropy of conformers, so values are for one bond. Changes of conformer and of hydrogen bonds, the moves of protons away from an intermediate's centre or within the reactants' and products' complexes, and a metal's uptake of water are all taken to be fast.", "barriers_and_rates": "The barrier is the largest rise in free energy along the path, from the separate reactants, their complex, or any intermediate that is reached before that rise's top. B3LYP-D4, with estimated thermal terms, judges which minima off the path are so reached. But where such a minimum seemed deep enough to raise the barrier, and its way in lay within about 30 kJ/mol of that top, ωB97M-V at 25 °C settles it for all methods. Every method's barrier is along the path that is lowest by ωB97M-V, which needn't be its own lowest. Rates are Eyring's, with no tunnelling or recrossing. The continuum is that of pure water at 25 °C at every temperature, which is a rough stand-in for a hot or concentrated bath, and its own entropy is counted in the energy. Bringing molecules together costs a gas's entropy here, so a barrier from the separate reactants probably grows too fast with temperature, by roughly 15 kJ/mol in 100 K, and these rates give no reliable activation energy."}, "known_errors": "These calculations missed their check against measurements, in every method. On 31 measured rates of molecules in water, ωB97M-V's barriers are 13 kJ/mol (17%) off on average, which is over a hundredfold in rate. It orders 49 of 53 clearly different pairs of molecules' rates rightly, but its differences are about as far off as the measured ones are large. Against 19 etch rates of Si, Ge and their compounds, each taken as one site's barrier, it's 27 kJ/mol (30%) off, and orders only 16 of 21 clear pairs rightly, so it doesn't predict selectivities. Its 22 activation energies are 30 kJ/mol (51%) too low on average. No molecule tested an oxidation, fluoride's attack on Si, or any bond of Si or Ge but Si–O, and nothing tested HfO₂, ZrO₂, a low-k film or any III–V compound but AlN. For four reactions of fluoroborates, ωB97M-V's barriers are 16 kJ/mol (17%) off on average. Water's own path also runs in such a bath, so a barrier above water's doesn't mean that this etchant slows the step. In our own tests, three new searches in place of the one, with an earlier and less thorough way of following them up, moved 102 barriers by 4 kJ/mol (6%) on average, 13 of them by over 10, and by at most 26. Converging and vibrating the structures again in a triple-zeta basis on every atom moved 21 smaller cases' barriers by 1.2 kJ/mol (1.4%) on average, and by at most 4. The forces leave out the grid's response. Adding it, on a finer grid, moved 34 structures' free energies by 0.3 kJ/mol on average (0.4% of a typical barrier), and by at most 3.", "separate_reactants": {"about": "The zero of every level is the cluster alone at 1 mol/L, and the etchant together with its waters at 1 mol/L, each in the continuum.", "cluster": {"centre": "B2", "centre's_charge": 1.15, "centre's_neighbours": [{"atoms": "B2–F5", "group": "F, which leaves", "length_ang": 1.411, "bond_order": 0.71, "charge": -0.54, "hydrogen_bonds_accepted": 0}, {"atoms": "B2–F1", "group": "F", "length_ang": 1.411, "bond_order": 0.71, "charge": -0.54, "hydrogen_bonds_accepted": 0, "angle_from_the_leaving_atom": 109}, {"atoms": "B2–F3", "group": "F", "length_ang": 1.411, "bond_order": 0.71, "charge": -0.54, "hydrogen_bonds_accepted": 0, "angle_from_the_leaving_atom": 109}, {"atoms": "B2–F4", "group": "F", "length_ang": 1.411, "bond_order": 0.71, "charge": -0.54, "hydrogen_bonds_accepted": 0, "angle_from_the_leaving_atom": 109}], "highest_filled_eV": -12.629, "lowest_empty_eV": 0.812}, "etchant_with_its_waters": {"molecules": "H₃O⁺ + 3 H₂O", "highest_filled_eV": -12.24, "imaginary_modes_counted_as_real_per_cm": ["30i"]}}, "mechanism": "direct: no adduct of the new group was found to lie on the path", "lowest_path_found": [{"point": "the reactants' complex", "molecules": "BF₄⁻ + H₃O⁺ + 3 H₂O", "free_energy_at_25_C_kJ_per_mol": {"ωB97M-V": 24.7, "PBE0-D3(BJ)": 22.3, "r²SCAN-D4": 18.3, "LC-ωPBE-D3(BJ)": 31.0, "CCSD(T)": 25.8, "ωB97M-V in C-PCM": 23.9}, "energy_without_thermal_terms_by_ωB97M-V_kJ_per_mol": -37.8, "centre": "B2", "centre's_charge": 1.13, "centre's_neighbours": [{"atoms": "B2–F5", "group": "F, which leaves", "length_ang": 1.416, "bond_order": 0.7, "charge": -0.5, "hydrogen_bonds_accepted": 1}, {"atoms": "B2–F1", "group": "F", "length_ang": 1.415, "bond_order": 0.7, "charge": -0.5, "hydrogen_bonds_accepted": 1, "angle_from_the_leaving_atom": 109}, {"atoms": "B2–F3", "group": "F", "length_ang": 1.395, "bond_order": 0.74, "charge": -0.51, "hydrogen_bonds_accepted": 0, "angle_from_the_leaving_atom": 110}, {"atoms": "B2–F4", "group": "F", "length_ang": 1.415, "bond_order": 0.7, "charge": -0.5, "hydrogen_bonds_accepted": 1, "angle_from_the_leaving_atom": 109}]}, {"point": "saddle 1", "what": "Between the two ends of its descents, B2–O8 forms, B2–F5 breaks, H12 moves from O9 to F5 and H14 moves from O7 to O9.", "unstable_mode_per_cm": "135i", "that_mode_mostly_changes": ["B2–F5", "B2–O8"], "free_energy_at_25_C_kJ_per_mol": {"ωB97M-V": 119.3, "PBE0-D3(BJ)": 126.3, "r²SCAN-D4": 115.4, "LC-ωPBE-D3(BJ)": 134.4, "CCSD(T)": 117.6, "ωB97M-V in C-PCM": 107.2}, "energy_without_thermal_terms_by_ωB97M-V_kJ_per_mol": 75.3, "centre": "B2", "centre's_charge": 1.16, "centre's_neighbours": [{"atoms": "B2–F5", "group": "FH, which leaves", "length_ang": 2.304, "bond_order": 0.14, "charge": -0.54, "hydrogen_bonds_accepted": 0}, {"atoms": "B2–F1", "group": "F", "length_ang": 1.328, "bond_order": 0.86, "charge": -0.44, "hydrogen_bonds_accepted": 0, "angle_from_the_leaving_atom": 91}, {"atoms": "B2–F3", "group": "F", "length_ang": 1.329, "bond_order": 0.86, "charge": -0.44, "hydrogen_bonds_accepted": 0, "angle_from_the_leaving_atom": 92}, {"atoms": "B2–F4", "group": "F", "length_ang": 1.328, "bond_order": 0.86, "charge": -0.44, "hydrogen_bonds_accepted": 0, "angle_from_the_leaving_atom": 90}, {"atoms": "B2–O8", "group": "OH₂", "length_ang": 2.532, "bond_order": 0.1, "charge": -0.72, "hydrogen_bonds_accepted": 1, "angle_from_the_leaving_atom": 174}], "other_changing_bonds": [{"atoms": "F5–H12", "length_ang": 1.031, "bond_order": 0.53}, {"atoms": "O9–H12", "length_ang": 1.374, "bond_order": 0.28}]}, {"point": "the products' complex", "molecules": "BH₂OF₃ + HF + 3 H₂O", "free_energy_at_25_C_kJ_per_mol": {"ωB97M-V": 51.4, "PBE0-D3(BJ)": 46.3, "r²SCAN-D4": 42.3, "LC-ωPBE-D3(BJ)": 54.4, "CCSD(T)": 53.4, "ωB97M-V in C-PCM": 46.6}, "energy_without_thermal_terms_by_ωB97M-V_kJ_per_mol": -9.6, "centre": "B2", "centre's_charge": 1.11, "centre's_neighbours": [{"atoms": "B2–F5", "group": "FH, which leaves", "length_ang": 3.475, "bond_order": 0, "charge": -0.56, "hydrogen_bonds_accepted": 1}, {"atoms": "B2–F1", "group": "F", "length_ang": 1.392, "bond_order": 0.75, "charge": -0.51, "hydrogen_bonds_accepted": 0}, {"atoms": "B2–F3", "group": "F", "length_ang": 1.414, "bond_order": 0.71, "charge": -0.5, "hydrogen_bonds_accepted": 1}, {"atoms": "B2–F4", "group": "F", "length_ang": 1.391, "bond_order": 0.75, "charge": -0.51, "hydrogen_bonds_accepted": 0}, {"atoms": "B2–O6", "group": "OH₂", "length_ang": 1.508, "bond_order": 0.64, "charge": -0.63, "hydrogen_bonds_accepted": 0}]}], "barrier": {"at_25_C_kJ_per_mol": {"ωB97M-V": 119.3, "PBE0-D3(BJ)": 126.3, "r²SCAN-D4": 115.4, "LC-ωPBE-D3(BJ)": 134.4, "CCSD(T)": 117.6, "ωB97M-V in C-PCM": 107.2}, "range_over_the_methods_kJ_per_mol": 27.2, "that_range_as_percent_of_ωB97M-V's_barrier": 23, "by_ωB97M-V_it_runs": "from the separate reactants to saddle 1", "its_parts_by_ωB97M-V_kJ_per_mol": {"energy_in_a_vacuum": -362.9, "the_continuum": 438.2, "zero_point_energy": -0.9, "thermal_enthalpy": 2.9, "minus_T_times_entropy": 42.0}, "the_same_rise_by_the_structures'_B3LYP-D4_kJ_per_mol": 125.3}, "rates": [{"celsius": 25, "barrier_by_ωB97M-V_kJ_per_mol": 119.3, "log10_of_the_rate_per_second_with_1_mol_per_L_of_etchant": {"ωB97M-V": -8.1, "PBE0-D3(BJ)": -9.3, "r²SCAN-D4": -7.4, "LC-ωPBE-D3(BJ)": -10.7, "CCSD(T)": -7.8, "ωB97M-V in C-PCM": -6.0}, "log10_of_the_dilute_rate_constant_from_the_separate_reactants_by_ωB97M-V_L_per_mol_s": -8.1}, {"celsius": 80, "barrier_by_ωB97M-V_kJ_per_mol": 127.2, "log10_of_the_rate_per_second_with_1_mol_per_L_of_etchant": {"ωB97M-V": -5.9, "PBE0-D3(BJ)": -7.0, "r²SCAN-D4": -5.4, "LC-ωPBE-D3(BJ)": -8.2, "CCSD(T)": -5.7, "ωB97M-V in C-PCM": -4.2}}, {"celsius": 160, "barrier_by_ωB97M-V_kJ_per_mol": 138.4, "log10_of_the_rate_per_second_with_1_mol_per_L_of_etchant": {"ωB97M-V": -3.7, "PBE0-D3(BJ)": -4.6, "r²SCAN-D4": -3.3, "LC-ωPBE-D3(BJ)": -5.5, "CCSD(T)": -3.5, "ωB97M-V in C-PCM": -2.3}}], "net_reaction": {"about": "That bond's reaction with the neutral reagent, between separate molecules in the continuum with no explicit water, each at 1 mol/L but for water, which is pure. Against eight measured equilibria, ωB97M-V's net reactions are 28 kJ/mol (109%) too favourable for the four in which HF replaces a borate's OH, and 6 (47%) off on average for the rest. Against the NBS tables (Wagman et al., J. Phys. Chem. Ref. Data 11, Suppl. 2, 1982), ωB97M-V in SMD hydrates a lone HF 14 kJ/mol (43%) too weakly, and a water 4 kJ/mol (16%) too strongly, which by itself makes the side with HF too high.", "smiles": "F[B-](F)(F)F + O >> F + O[B-](F)(F)F", "free_energy_at_25_C_kJ_per_mol": {"ωB97M-V": 49.3, "PBE0-D3(BJ)": 49.4, "r²SCAN-D4": 52.0, "LC-ωPBE-D3(BJ)": 48.9, "CCSD(T)": 50.0, "ωB97M-V in C-PCM": 50.6}, "energy_without_thermal_terms_by_ωB97M-V_kJ_per_mol": 57.1}, "other_saddles_or_held_points": {"about": "These are the structures' own B3LYP-D4 energies, with no thermal terms, above the reactants' complex. None is on the paths above.", "list": [{"between": ["the reactants' complex", "an intermediate with the bond broken and nothing in its place"], "is_a_saddle": false, "energy_kJ_per_mol": 124.7, "changing_bonds_ang": ["B–F 3.01"]}, {"between": ["the products' complex", "an intermediate with the bond broken and nothing in its place"], "is_a_saddle": false, "energy_kJ_per_mol": 124.8, "changing_bonds_ang": ["B–O 3.10"]}]}, "starts_in_the_search": 9022, "series": ["B⁻–F, with OH or F on the centre, in which what changes is the number of F groups on the centre", "[BF₃–F]⁻ with each etchant"], "structures_ang": {"the separate cluster": ["F -1.068 -0.885 -0.259", "B 0.000 0.000 0.000", "F 0.230 0.066 1.390", "F 1.164 -0.465 -0.647", "F -0.326 1.285 -0.484"], "the reactants' complex": ["F -1.483 0.838 -1.369", "B -1.302 1.819 -0.367", "F -2.064 2.949 -0.669", "F 0.067 2.170 -0.301", "F -1.707 1.286 0.881", "O -1.157 -1.371 1.572", "O 2.137 0.718 0.889", "O 1.081 -1.553 0.327", "O 0.343 -1.153 -2.099", "H -1.080 -1.445 2.537", "H 0.204 -1.531 0.862", "H -1.422 -0.444 1.402", "H 1.487 1.327 0.485", "H 2.976 0.898 0.434", "H 1.570 -0.681 0.559", "H 0.809 -1.465 -0.659", "H -0.118 -1.898 -2.515", "H -0.339 -0.463 -1.969"], "saddle 1": ["F 1.465 -0.431 -0.299", "B 0.898 0.135 -1.358", "F 1.538 0.140 -2.522", "F -0.334 0.627 -1.280", "F 1.771 2.183 -0.762", "O -1.165 -1.902 0.811", "O -0.962 0.562 2.003", "O -0.207 -2.099 -1.802", "O 0.740 2.519 1.384", "H -2.080 -2.223 0.828", "H -0.875 -2.005 -0.124", "H 1.328 2.351 0.153", "H -1.005 -0.310 1.535", "H 0.113 1.764 1.589", "H -0.871 -2.100 -2.510", "H 0.349 -2.874 -1.983", "H -0.901 0.341 2.945", "H 0.198 3.324 1.392"], "the products' complex": ["F -3.234 -0.043 -0.381", "B -2.042 0.612 -0.680", "F -1.501 1.186 0.494", "F -2.213 1.591 -1.654", "F -0.511 -2.307 0.419", "O -1.083 -0.412 -1.233", "O 1.287 1.157 0.849", "O 1.220 -1.365 1.747", "O 1.195 0.538 -1.818", "H -0.158 -0.038 -1.525", "H 0.986 -1.374 2.690", "H -0.904 -1.179 -0.612", "H 0.344 1.413 0.862", "H 1.767 1.860 1.315", "H 0.254 -1.898 1.034", "H 1.301 -0.404 1.490", "H 1.466 0.814 -0.910", "H 1.826 -0.148 -2.086"]}, "run_times": ["search by a learned potential (OrbMol-v2) plus a model of solvation, 2 runs (13 to 18 atoms): 310 to 1,006 s each on 16 vCPUs (AMD EPYC).", "convergence of saddles, with the descents to their ends, by B3LYP-D4 in C-PCM water, in PySCF, 3 runs (18 atoms): 523 to 819 s each on 4 vCPUs (AMD EPYC).", "relaxation of the lowest candidates by B3LYP-D4 in C-PCM water, in PySCF, 7 runs (2 to 18 atoms): 12 to 327 s each on 4 vCPUs (AMD EPYC).", "vibrations by B3LYP-D4 in C-PCM water, in PySCF, 3 runs (18 atoms): 211 to 244 s each on 16 vCPUs (AMD EPYC).", "search by a learned potential (OrbMol-v2) plus a model of solvation, 4 runs (2 to 6 atoms): 10 to 22 s each on 4 vCPUs (AMD EPYC).", "vibrations by B3LYP-D4 in C-PCM water, in PySCF, 5 runs (2 to 13 atoms): 7 to 149 s each on 4 vCPUs (AMD EPYC, Intel Xeon).", "def2-TZVPD single points in PySCF, in four functionals in SMD water, and in ωB97M-V also in C-PCM and a vacuum, 8 runs (2 to 18 atoms): 11 to 358 s each on 4 vCPUs (AMD EPYC)."]}